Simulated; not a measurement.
{"formula": "ZrCo3B2", "space_group": "R-3m", "property": "pair of antisites", "of": {"defect": "two of B, Co and Zr on each other's sites", "charge": 0}, "method": {"name": "r²SCAN supercell, relaxed in a fixed cell", "program": "dft", "known_error": "It wasn't checked against measurement; in our tests larger cells changed it by up to 0.52 eV, and may change it by more where the two atoms aren't neighbours or leave their sites."}, "notes": ["An element's sites are numbered in the order in which the structure lists them.", "The remaining notes are on the crystal's structure and ground state.", "A measured crystal that otherwise matches it is reported with a distortion to a lower symmetry, which the calculated one lacks.", "r²SCAN puts the magnetic metals Cr, Fe and Co too low in energy beside many of their compounds, so one that has been made can seem unstable, most of all where that element is among its competing phases."], "values": {"energy_to_exchange_two_nearby_atoms_eV": null}, "structure": {"cell": {"a": 8.343, "c": 8.998}, "sites": [["Zr", "3a", 0, 0, 0], ["Zr", "6c", 0, 0, 0.3298], ["Co", "9d", 0.5, 0, 0.5], ["Co", "18h", 0.1659, 0.8341, 0.5274], ["B", "18f", 0.3746, 0, 0]], "relaxed_in": "r²SCAN", "starting_structure": "a measured one from the Crystallography Open Database"}, "ground_state": {"method": "r²SCAN", "program": "dft", "energy_above_hull_meV_per_atom": 47, "magnetic_order": "none"}, "notes_on_the_results": {"notes": ["Its energy isn't settled. It changes the moments of atoms over 5.0 Å away by up to 0.5 μB, so either its own holes or electrons have settled far from it, or the whole supercell has turned magnetic. A pair that lies 0.84 eV above the cheapest fails a check. One B lies 6.6 Å away, about as far as the supercell reaches, yet its bond to one B, which is 5.7 Å from the defect, goes from 2.09 to 2.86 Å. So the distortion may be that of the defect and its copies together, and a lone one's may differ. In a supercell of 108 atoms that repeats every 10.1 Å, the calculation gave 2.93 eV for the exchange of B–Co2 (2.02 Å). The cell's net moment changed by 1.98 μB. A lone swap's energy in this crystal may be very different, so nothing here counts as a value. A learned potential (PET-OMat) gave DFT its first guess. B–Zr2 (2.63 Å) and B–Zr1 (3.13 Å) don't count, since on relaxing one of the two atoms goes back to its own site.", "The remaining notes are on the crystal's structure and ground state.", "The crystal's relaxation began in space group R-3 with 18 atoms in the primitive cell, and ended within 0.03 Å of the higher symmetry of space group R-3m."]}, "run_times": {"this_property": ["The learned potential PET-OMat, relaxations of a supercell with an antisite pair, 2 runs (108 atoms): 97 s (11 defect positions) and 1.8 min (5 defect positions) on 16 vCPUs (AMD EPYC).", "r²SCAN relaxation in a fixed cell, 25 runs (108 atoms, 18 k-points): from 3.7 min (7 steps) to 34 min (spin-polarised, 13 steps) on 16 vCPUs (Intel Xeon), summing to 5.2 h.", "r²SCAN single point, 18 runs: from 1.9 min (18 atoms, 840 k-points) to 36 min (108 atoms, 18 k-points, spin-polarised) on 16 vCPUs, summing to 3.6 h.", "r²SCAN single point (18 atoms, 108 k-points): 33 s on 4 vCPUs (Intel Xeon).", "r²SCAN single point, 3 runs (108 atoms, 140 k-points, spin-polarised): 29 to 32 min each on 32 vCPUs (Intel Xeon), summing to 91 min.", "Together these used 190 vCPU-hours.", "Its runs, timed or not, include those on the perfect crystal."]}}